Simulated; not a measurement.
{"formula": "NbFe2Pt8", "space_group": "C2/m", "property": "relaxed structure and formation energy", "method": {"name": "r²SCAN", "program": "our DFT code", "known_error": "On magnetic metals in our tests, it missed measured formation enthalpies by 0.08 eV per atom and volumes by 2% on average. Its competing phases and elements may have used any of our builds. Put on one zero, their energies agreed within 0.13 meV per atom in nine of ten, but about one magnetic run in fifty ended in another state."}, "notes": ["A learned potential took the relaxation's first steps, and DFT finished it. No distortion of lower symmetry was looked for, except any that an order of spins or orbitals brings, so the crystal may be unstable against one.", "The values with spin–orbit coupling rest on a further run, with no atom moved and the spins started along c. All the others leave it out. In our tests on six compounds, our DFT code and VASP differed by 0.01 eV per atom on average in the coupling's effect on the formation energy.", "The hull is built from a list of measured and predicted phases of these elements, in the same method. Most of those were relaxed by a learned potential and then loosely by DFT, which in a few left the potential's cell as it was.", "In our tests the cohesive energies of 22 transition metals missed by 0.4 eV per atom on average, and a compound carries its elements' errors in proportion.", "The states at the Fermi level are averaged over about 0.1 eV.", "A label such as Pt1 counts that element's sites, in the structure's order.", "The formation energy is relative to bcc Nb, ferromagnetic bcc Fe and fcc Pt.", "Our list of phases has no other structure of this formula, so none was compared.", "r²SCAN puts the magnetic metals Cr, Fe and Co too low in energy beside many of their compounds, so one that has been made can seem unstable, most of all where that element is among its competing phases. In our tests, the formation energies of CoSb, Co₂P, Zr₂Co, HfCo₂, FeGe, FeSi and Cr₃Si lay about 0.1 to 0.2 eV per atom above measured ones, but those of Pt's alloys with Cr or Fe (CrPt₃, FePt, FePt₃ and Fe₃Pt) lay about as far below.", "r²SCAN can give a metal moments that are too large, or that the real one lacks, and can choose the wrong order."], "values": {"formation_energy_eV_per_atom": -0.42, "energy_above_hull_meV_per_atom": 37, "cohesive_energy_eV_per_atom": 5.98, "band_gap_eV": 0.0, "states_at_fermi_level_per_eV_per_atom": 0.66, "unenhanced_sommerfeld_coefficient_mJ_per_K2_per_mol_of_atoms": 1.56, "density_g_per_cm3": 17.72, "volume_Å3_per_atom": 15.04, "magnetic_order": "ferromagnetic", "kind_of_order_is_decided_in_this_method": true, "net_moment_μB_per_formula_unit": 8.1, "formation_energy_with_spin_orbit_eV_per_atom": -0.401, "band_gap_with_spin_orbit_eV": 0.0, "states_at_fermi_level_with_spin_orbit_per_eV_per_atom": 0.67, "dimensions_of_bonding": 3, "is_polar": false, "nearest_neighbours_Å": {"Fe–Pt": 2.61, "Pt–Pt": 2.72, "Nb–Pt": 2.75}, "neighbours": {"Nb": "12 Pt (2 at 2.75, 6 at 2.78 and 4 at 2.80 Å) [cuboctahedron]", "Fe": "10 Pt at 2.61 to 2.77 Å and 2 Fe at 2.96 Å [cuboctahedron]", "Pt1": "3 Fe (2 at 2.61 and 1 at 2.71 Å), 8 Pt at 2.72 to 3.15 Å and 1 Nb at 2.78 Å [cuboctahedron]", "Pt2": "3 Fe (1 at 2.67 and 2 at 2.77 Å), 8 Pt at 2.72 to 2.79 Å and 1 Nb at 2.75 Å [cuboctahedron]", "Pt3": "7 Pt at 2.72 to 2.81 Å, 3 Fe (1 at 2.74 and 2 at 2.75 Å) and 2 Nb at 2.78 Å [cuboctahedron]", "Pt4": "1 Fe at 2.68 Å, 9 Pt at 2.74 to 2.90 Å and 2 Nb at 2.80 Å [cuboctahedron]"}, "shortest_distances_of_other_pairs_Å": {"Nb–Fe": 3.88, "Nb–Nb": 3.94}, "lowest_mixture_of_other_formulas": [{"formula": "FePt3", "space_group": "Pm-3m", "share_of_atoms": 0.545, "formation_energy_eV_per_atom": -0.297, "structure_is_from": "the Materials Project"}, {"formula": "NbPt3", "space_group": "Pmmn", "share_of_atoms": 0.364, "formation_energy_eV_per_atom": -0.724, "structure_is_from": "the Materials Project"}, {"formula": "FePt", "space_group": "P4/mmm", "share_of_atoms": 0.091, "formation_energy_eV_per_atom": -0.341, "structure_is_from": "the Materials Project"}], "energy_above_that_mixture_meV_per_atom": 37}, "structure": {"cell": {"a": 14.041, "b": 3.94, "c": 6.269, "beta": 107.43}, "sites": [["Nb", "2a", 0, 0, 0], ["Fe", "4i", 0.2792, 0, 0.3551], ["Pt", "4i", 0.104, 0, 0.4532], ["Pt", "4i", 0.1819, 0, 0.9182], ["Pt", "4i", 0.36, 0, 0.8111], ["Pt", "4i", 0.4561, 0, 0.2736]], "relaxed_in": "r²SCAN", "before_relaxation": {"source": "a calculated one from the Alexandria database", "space_group": "C2/m", "cell": {"a": 14.162, "b": 3.959, "c": 6.284, "beta": 106.92}, "sites": [["Nb", "2a", 0, 0, 0], ["Fe", "4i", 0.2778, 0, 0.3586], ["Pt", "4i", 0.102, 0, 0.4533], ["Pt", "4i", 0.1824, 0, 0.9169], ["Pt", "4i", 0.3605, 0, 0.8105], ["Pt", "4i", 0.455, 0, 0.2727]]}}, "run_times": {"relaxation_and_ground_state": ["The learned potential PET-OMat, first guess at the structure, which DFT may not use (11 atoms): 8 s on 4 vCPUs (AMD EPYC).", "Our DFT code, r²SCAN single point (11 atoms, 72 k-points, spin-polarised): 18 s on 4 vCPUs (AMD EPYC).", "Our DFT code, r²SCAN single point, 21 runs: from 6 s (11 atoms, 336 k-points, light settings) to 2.5 min (44 atoms, 160 k-points, spin-polarised) on 16 vCPUs, summing to 12 min.", "Our DFT code, r²SCAN relaxation, 3 runs (spin-polarised): from 25 s (11 atoms, 240 k-points, 5 steps) to 1.8 min (44 atoms, 60 k-points, 5 steps) on 16 vCPUs (AMD EPYC), summing to 3.0 min.", "Our DFT code, r²SCAN single point with band energies (11 atoms, 640 k-points, bands at 404 k-points, spin-polarised): 39 s on 16 vCPUs (AMD EPYC).", "Our DFT code, r²SCAN single point with density of states (11 atoms, 135 k-points, 1,080-point k-mesh for the density of states, spin-polarised): 19 s on 16 vCPUs (AMD EPYC).", "Our DFT code, r²SCAN+SOC single point with density of states (11 atoms, 135 k-points, 1,080-point k-mesh for the density of states): 83 s on 16 vCPUs (AMD EPYC).", "Together these used 4.6 vCPU-hours."]}}